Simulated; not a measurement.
{"formula": "ZrCoNi2", "space_group": "P4/mmm", "property": "magnetic ground state among collinear orders", "method": {"name": "r²SCAN", "program": "dft", "known_error": "On metals of V to Ni other than oxides and halides in our tests, it told rightly whether a magnet has a net moment or is an antiferromagnet in 82 of 96, made strong magnets' net moments 14% too large on average, and gave moments to 13 of 22 that have no magnetic order. Its competing phases and elements may have used any of our builds. Put on one zero, their energies agreed within 0.13 meV per atom in nine of ten, but about one magnetic run in fifty ended in another state."}, "notes": ["The moments are spins alone, and a site's is that within a sphere whose radius is about 0.4 of its atom's shortest bond.", "Moments that are too large can reverse the polarisation's sign, as they do in iron.", "r²SCAN puts the magnetic metals Cr, Fe and Co too low in energy beside many of their compounds, so one that has been made can seem unstable, most of all where that element is among its competing phases.", "In our tests r²SCAN made most magnetic metals' net moments too large, a few by over half. A weak moment can be several times too large, and even a large one may not be real."], "caution": "Some of these results are doubtful; see the notes after them.", "values": {"magnetic_order": "ferromagnetic", "kind_of_order_is_decided_in_this_method": true, "net_moment_μB_per_formula_unit": 0.77, "magnetisation_T": 0.17, "site_moments_μB": {"Zr": -0.16, "Co": 0.88, "Ni": 0.16}, "spin_polarisation_at_fermi_level_percent": -87, "list_of_orders": [{"order": "parallel spins", "energy_meV_per_magnetic_atom": 0}, {"order": "spins opposed in none of the Co–Co pairs at 3.68 Å and half at 3.79 Å", "energy_meV_per_magnetic_atom": 18.9}, {"order": "spins opposed in none of the Co–Co pairs at 3.68 Å and all at 3.79 Å", "energy_meV_per_magnetic_atom": 41}, {"order": "spins opposed in half of the Co–Co pairs at 3.68 Å and all at 3.79 Å", "energy_meV_per_magnetic_atom": 73}, {"order": "spins opposed in all of the Co–Co pairs at 3.68 Å and all at 3.79 Å", "energy_meV_per_magnetic_atom": 95}]}, "structure": {"cell": {"a": 3.677, "c": 3.787}, "sites": [["Zr", "1a", 0, 0, 0], ["Co", "1c", 0.5, 0.5, 0], ["Ni", "2e", 0, 0.5, 0.5]], "relaxed_in": "r²SCAN", "starting_structure": "a calculated one from the Alexandria database"}, "ground_state": {"method": "r²SCAN", "program": "dft", "energy_above_hull_meV_per_atom": 103}, "notes_on_the_results": {"notes": ["By their coarse meshes of k-points, the list's energies can be several meV off.", "The polarisation is averaged over about 0.1 eV, and is negative since it favours the minority spin.", "This is the lowest state found from eight collinear starts. The list's distances and energies, per Co, are from rougher runs with fewer k-points, on the structure relaxed from parallel spins. With the two compared states relaxed and with the full k-points, the best other state of short period (spins opposed in none of the pairs at 3.68 Å and all at 3.79 Å) lies 36 meV per Co higher. An order that turns over less often, as with two layers up and two down, or unevenly, as with one spin in four, lies closer to parallel spins, at +18.0 meV per Co with the full k-points, but isn't counted as the best other state. The list leaves out further states, from +91 up."]}}